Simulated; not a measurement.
{"formula": "Cs4(HSeO4)2(H3AsO4)(SeO4)", "space_group": "P2_1", "property": "band gap", "method": {"name": "HSE06, without phonons or spin–orbit coupling, but for the values that name the coupling", "program": "dft", "known_error": "In our tests on crystals other than halides to which it gave 4 to 6 eV, HSE06 missed 14 measured band gaps by 0.4 eV on average, nearly always too narrow, and 28 edges of absorption by as much, either way."}, "caution": "The crystal's structure or ground state is in some doubt; see the notes after the results.", "values": {"band_gap_eV": 5.85, "gap_type": "direct", "valence_top_at": "Γ", "conduction_bottom_at": "Γ", "least_direct_gap_eV": 5.85, "band_gap_with_spin_orbit_eV": 5.85}, "structure": {"cell": {"a": 5.938, "b": 13.9, "c": 11.968, "beta": 96.19}, "sites": [["Cs", "2a", 0.2058, 0, 0.4074], ["Cs", "2a", 0.2231, 0.2565, 0.1364], ["Cs", "2a", 0.2835, 0.0174, 0.8626], ["Cs", "2a", 0.2924, 0.2786, 0.5841], ["H", "2a", 0.1297, 0.6782, 0.3231], ["H", "2a", 0.1096, 0.9192, 0.0887], ["H", "2a", 0.2301, 0.6428, 0.0203], ["H", "2a", 0.3678, 0.6028, 0.6838], ["H", "2a", 0.404, 0.3257, 0.8924], ["As", "2a", 0.2533, 0.7696, 0.1426], ["Se", "2a", 0.2251, 0.7544, 0.6487], ["Se", "2a", 0.2468, 0.5099, 0.8683], ["Se", "2a", 0.2723, 0.5262, 0.3579], ["O", "2a", 0.0207, 0.2014, 0.3574], ["O", "2a", 0.0324, 0.0153, 0.1331], ["O", "2a", 0.0666, 0.6174, 0.3537], ["O", "2a", 0.1431, 0.6648, 0.0853], ["O", "2a", 0.184, 0.7831, 0.2708], ["O", "2a", 0.1574, 0.858, 0.0499], ["O", "2a", 0.2063, 0.4606, 0.2468], ["O", "2a", 0.2448, 0.4719, 0.4755], ["O", "2a", 0.2858, 0.8133, 0.7653], ["O", "2a", 0.2643, 0.8146, 0.5365], ["O", "2a", 0.3411, 0.4182, 0.9475], ["O", "2a", 0.3152, 0.4974, 0.7394], ["O", "2a", 0.3593, 0.6097, 0.9243], ["O", "2a", 0.4279, 0.6622, 0.6493], ["O", "2a", 0.4589, 0.2612, 0.8641], ["O", "2a", 0.4851, 0.0808, 0.6441]], "relaxed_in": "r²SCAN", "starting_structure": "a calculated one from the Materials Project"}, "ground_state": {"method": "r²SCAN", "program": "dft", "energy_above_hull_meV_per_atom": 0, "band_gap_eV": 4.59, "magnetic_order": "none"}, "notes_on_the_results": {"notes": ["Spin–orbit coupling doesn't change the gap in r²SCAN on this structure, and so is taken not to change HSE06's.", "The remaining notes are on the crystal's structure and ground state.", "The crystal's relaxation moved far from the starting structure."]}, "run_times": {"this_property": ["HSE06 single point with band energies (58 atoms, 6 k-points, bands at 6 k-points): 57 s on 32 vCPUs (AMD EPYC).", "r²SCAN+SOC single point with band energies (58 atoms, 12 k-points, with a search for the band edges over many further k-points): 7.5 min on 16 vCPUs (AMD EPYC).", "Together these used 2.5 vCPU-hours.", "Of these, the runs added for a study of the band edges with spin–orbit coupling (methods run: r²SCAN+SOC) used 2.0 vCPU-hours.", "A calculation may also rest on runs that weren't added for it."]}}